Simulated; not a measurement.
{"formula": "V3Ir", "space_group": "Pm-3n", "property": "sound speeds, the Debye temperature, and rough estimates of the thermal conductivity", "method": {"name": "Christoffel's equation for sound, starting from the crystal as relaxed in r²SCAN+D3", "program": "dft", "run_in": "r²SCAN+D3", "by_quantity": ["Debye temperature, longitudinal speed of sound, transverse speed of sound: r²SCAN+D3, from the elastic constants"], "in_general": "The elastic constants, from strained cells in the ground state's own method, give the speeds and the Debye temperature. Cahill's model gives the conductivity of a glass, and Slack's formula a rough one for the crystal, with no scattering calculated and the anharmonicity guessed from Poisson's ratio. In our test on 51 measured crystals, with r²SCAN's elastic constants, Slack's was typically off by a factor of 2.6, either way. The ground state's own program gives the stresses. Our own scripts fit the elastic constants to them, and apply the published formulas."}, "structure": {"cell": {"a": 4.732}, "sites": [["V", "6c", 0.25, 0, 0.5], ["Ir", "2a", 0, 0, 0]], "relaxed_in": "r²SCAN+D3", "starting_structure": "a measured one from the Crystallography Open Database"}, "values": {"longitudinal_sound_speed_of_a_polycrystal_in_km/s": 6.46, "shear_sound_speed_of_a_polycrystal_in_km/s": 3.59, "Debye_mean_of_the_sound_speeds_in_km/s": 3.98, "highest_sound_speed_in_any_direction_in_km/s": 6.86, "lowest_sound_speed_in_any_direction_in_km/s": 3.28, "acoustic_impedance_of_a_polycrystal_in_MRayl": 69.9, "Debye_temperature_from_the_elastic_constants_in_K": 501, "least_lattice_thermal_conductivity_at_300_K_by_Cahill's_model_in_W/(m_K)": 1.14, "lattice_thermal_conductivity_at_300_K_by_Slack's_formula_in_W/(m_K)": null}, "notes_on_the_results": {"notes": ["Sound, from the elastic constants by the DFT code's r²SCAN+D3: in a polycrystal 6.46 km/s lengthwise and 3.59 in shear, from a bulk modulus of 266 GPa, a shear modulus of 139 GPa and a density of 10.82 g/cm³. Its acoustic impedance is 69.9 MRayl.", "The three waves' speeds in km/s are 6.86, 3.28 and 3.28 along a. Over all directions they range from 3.28 to 6.86.", "Debye temperature: 501 K, from a mean speed of 3.98 km/s, which is over the single crystal's directions and weights the slowest waves most.", "Cahill's model gives 1.14 W/(m K) at 300 K for the conductivity that its lattice would have as a glass, which is roughly the least that it could have.", "In r²SCAN+D3 it is a metal, whose electrons carry and scatter heat, so Slack's estimate is left out."]}, "run_times": {"this_calculation": ["r²SCAN+D3 relaxation in a fixed cell for the elastic constants, 2 runs (8 atoms, 14×14×14 k-mesh): 35 s (3 steps) and 42 s (4 steps) on 16 vCPUs (AMD EPYC)."]}}